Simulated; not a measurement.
{"series": "Ions by the loss of Me from GaMeₙ(NMe3), in the gas", "what_changes": "the number of Me ligands, n", "about": "These values are gathered from the members' own records, and the series may have further members that aren't given here. A pair of members is compared in the methods that have both. The methods disagree on it if two put it in opposite orders, each by more than any stated margin, and it's otherwise too close to tell if one is within that margin. Signs are counted likewise. A percentage is null where the mean size is within the margin. Agreement between methods doesn't show that they're right.", "quantities": [{"quantity": "the threshold at 0 K of dissociative attachment, with the electron on what is lost, in eV", "methods_and_checks": ["A threshold is the least energy that an electron has to bring for the parts at rest, with no barrier or resonance calculated, and a negative one means that the step gives out energy. Single points in PySCF, in a triple-zeta basis with diffuse functions (quadruple zeta for CCSD(T)), on ωB97X-D3(BJ) structures, with a shared spin–orbit shift and, unless the value is vertical, zero-point energy. A member may never have been made. Each ion has the lowest form that any start reached. Other isomers weren't searched for, and may lie lower. Thresholds of attachment aren't checked against measurements."], "members": [{"member": "e⁻ + GaMe(NMe3) → Ga(NMe3) + CH3⁻", "ωB97M-V": 2.63, "PBE0-D3(BJ)": 2.61, "r²SCAN-D4": 2.55, "B2GP-PLYP-D3(BJ)": 2.63, "CCSD(T)": 2.6}, {"member": "e⁻ + GaMe2(NMe3) → GaMe(NMe3) + CH3⁻", "ωB97M-V": 1.59, "PBE0-D3(BJ)": 1.76, "r²SCAN-D4": 1.82, "B2GP-PLYP-D3(BJ)": 1.71, "CCSD(T)": 1.66}, {"member": "e⁻ + GaMe3(NMe3) → GaMe2(NMe3) + CH3⁻", "ωB97M-V": 3.33, "PBE0-D3(BJ)": 3.31, "r²SCAN-D4": 3.2, "B2GP-PLYP-D3(BJ)": 3.36}], "agreement": {"margin": 0.05, "all methods": {"on_each_member's_sign": {"agree": 3, "disagree": 0}, "on_each_pair's_order": {"agree": 3, "disagree": 0}}, "PBE0-D3(BJ) against ωB97M-V": {"on_each_member's_sign": {"agree": 3, "disagree": 0}, "on_each_pair's_order": {"agree": 3, "disagree": 0}, "mean_difference": 0.0433, "mean_absolute_difference_as_percent_of_the_mean_size": 2.8, "mean_absolute_difference_in_changes_between_members_as_percent_of_their_mean_size": 10.9}, "r²SCAN-D4 against ωB97M-V": {"on_each_member's_sign": {"agree": 3, "disagree": 0}, "on_each_pair's_order": {"agree": 3, "disagree": 0}, "mean_difference": 0.00667, "mean_absolute_difference_as_percent_of_the_mean_size": 5.8, "mean_absolute_difference_in_changes_between_members_as_percent_of_their_mean_size": 20.7}, "B2GP-PLYP-D3(BJ) against ωB97M-V": {"on_each_member's_sign": {"agree": 3, "disagree": 0}, "on_each_pair's_order": {"agree": 3, "disagree": 0}, "mean_difference": 0.05, "mean_absolute_difference_as_percent_of_the_mean_size": 2.0, "mean_absolute_difference_in_changes_between_members_as_percent_of_their_mean_size": 6.9}, "CCSD(T) against ωB97M-V": {"on_each_member's_sign": {"agree": 2, "disagree": 0}, "on_each_pair's_order": {"agree": 1, "disagree": 0}, "mean_difference": 0.02, "mean_absolute_difference_as_percent_of_the_mean_size": 2.4, "mean_absolute_difference_in_changes_between_members_as_percent_of_their_mean_size": 9.6}}}, {"quantity": "the threshold at 0 K of dissociative ionisation, in eV", "methods_and_checks": ["A threshold is the least energy that an electron has to bring for the parts at rest, with no barrier or resonance calculated, and a negative one means that the step gives out energy. Single points in PySCF, in a triple-zeta basis with diffuse functions (quadruple zeta for CCSD(T)), on ωB97X-D3(BJ) structures, with a shared spin–orbit shift and, unless the value is vertical, zero-point energy. A member may never have been made. Each ion has the lowest form that any start reached. Other isomers weren't searched for, and may lie lower. The check that follows covers only the members that are marked as within it. On 16 measured thresholds of dissociative ionisation (of halomethanes, three hydrides and three carbonyls), ωB97M-V is off by a mean of 0.25 eV (2.1%), which passes the limit of 3% that was set beforehand, as do its trends."], "members": [{"member": "e⁻ + GaMe(NMe3) → Ga(NMe3)⁺ + CH3 + 2 e⁻", "ωB97M-V": 7.34, "PBE0-D3(BJ)": 7.29, "r²SCAN-D4": 7.27, "B2GP-PLYP-D3(BJ)": 7.23, "CCSD(T)": 7.35}, {"member": "e⁻ + GaMe2(NMe3) → GaMe(NMe3)⁺ + CH3 + 2 e⁻", "ωB97M-V": 8.04, "PBE0-D3(BJ)": 7.96, "r²SCAN-D4": 7.91, "B2GP-PLYP-D3(BJ)": 7.94, "CCSD(T)": 8.11}, {"member": "e⁻ + GaMe3(NMe3) → GaMe2(NMe3)⁺ + CH3 + 2 e⁻", "ωB97M-V": 8.06, "PBE0-D3(BJ)": 7.94, "r²SCAN-D4": 7.88, "B2GP-PLYP-D3(BJ)": 7.96}], "agreement": {"margin": 0.05, "all methods": {"on_each_member's_sign": {"agree": 3, "disagree": 0}, "on_each_pair's_order": {"agree": 2, "disagree": 0, "too_close_to_tell": 1}}, "PBE0-D3(BJ) against ωB97M-V": {"on_each_member's_sign": {"agree": 3, "disagree": 0}, "on_each_pair's_order": {"agree": 2, "disagree": 0, "too_close_to_tell": 1}, "mean_difference": -0.0833, "mean_absolute_difference_as_percent_of_the_mean_size": 1.1, "mean_absolute_difference_in_changes_between_members_as_percent_of_their_mean_size": 9.7}, "r²SCAN-D4 against ωB97M-V": {"on_each_member's_sign": {"agree": 3, "disagree": 0}, "on_each_pair's_order": {"agree": 2, "disagree": 0, "too_close_to_tell": 1}, "mean_difference": -0.127, "mean_absolute_difference_as_percent_of_the_mean_size": 1.6, "mean_absolute_difference_in_changes_between_members_as_percent_of_their_mean_size": 15.3}, "B2GP-PLYP-D3(BJ) against ωB97M-V": {"on_each_member's_sign": {"agree": 3, "disagree": 0}, "on_each_pair's_order": {"agree": 2, "disagree": 0, "too_close_to_tell": 1}, "mean_difference": -0.103, "mean_absolute_difference_as_percent_of_the_mean_size": 1.3, "mean_absolute_difference_in_changes_between_members_as_percent_of_their_mean_size": 1.4}, "CCSD(T) against ωB97M-V": {"on_each_member's_sign": {"agree": 2, "disagree": 0}, "on_each_pair's_order": {"agree": 1, "disagree": 0}, "mean_difference": 0.04, "mean_absolute_difference_as_percent_of_the_mean_size": 0.5, "mean_absolute_difference_in_changes_between_members_as_percent_of_their_mean_size": 8.6}}}]}